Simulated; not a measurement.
{"formula": "CeEuAu2", "space_group": "P2_1/m", "property": "Bader charges", "method": {"name": "r²SCAN, with Bader's analysis of the density", "program": "our DFT code", "known_error": "In our tests on over 100 crystals, our DFT code's and VASP's mean charges of an element differed by 0.01 e in the median, and by about 0.3 e at most, in perchlorates, where our DFT code's match a calculation with all the electrons."}, "notes": ["Sites are numbered by element in the order of the structure's list, and are given only where an element's atoms differ by 0.05 e or more.", "A Bader charge is not an oxidation state: in a salt it's usually smaller, and in an alloy it also counts how the atoms share the space.", "Our own script averages the atoms' charges, and gives any maximum of the density on a bond between two like atoms of a non-metal or metalloid to those atoms.", "Electrons between the atoms, as in an electride, count as an atom's unless the density has a maximum there.", "The values leave out spin–orbit coupling.", "The remaining notes are on the crystal's structure and ground state.", "r²SCAN leaves the 4f electron of trivalent Ce at the Fermi level, which can make an insulator a metal. A partly filled 4f shell has several states in r²SCAN, and a calculation can end in one that is up to 0.1 eV per atom above the lowest. r²SCAN puts Eu's filled 4f levels too high, which narrows the gap of a compound of divalent Eu or closes it, and its volume can be 5% too small.", "r²SCAN can give a metal moments that are too large, or that the real one lacks, and can choose the wrong order."], "caution": "The crystal's structure or ground state is in some doubt; see the notes after the results.", "values": {"mean_charges_e": {"Ce": 1.46, "Eu": 1.29, "Au": -1.37}, "charges_of_unlike_sites_e": {"Au1": -1.42, "Au2": -1.32}, "mean_basin_volumes_Å3": {"Ce": 23.2, "Eu": 21.4, "Au": 31.4}}, "structure": {"cell": {"a": 5.897, "b": 4.8, "c": 7.592, "beta": 91.86}, "sites": [["Ce", "2e", 0.1451, 0.25, 0.3153], ["Eu", "2e", 0.3549, 0.25, 0.8136], ["Au", "2e", 0.656, 0.25, 0.4649], ["Au", "2e", 0.8561, 0.25, 0.9565]], "relaxed_in": "r²SCAN", "starting_structure": "a calculated one from the Open Quantum Materials Database"}, "ground_state": {"method": "r²SCAN", "program": "our DFT code", "energy_above_hull_meV_per_atom": 8, "magnetic_order": "ferromagnetic"}, "notes_on_the_results": {"notes": ["The remaining notes are on the crystal's structure and ground state.", "A further run with spin–orbit coupling ended with markedly other moments than the ground state's, which may or may not be the coupling's doing."]}, "run_times": {"this_property": ["Our DFT code, r²SCAN single point with Bader charges (8 atoms, 420 k-points, spin-polarised): 5.3 min on 16 vCPUs (Intel Xeon)."]}}